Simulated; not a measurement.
{"formula": "Sr2YSnO6", "space_group": "P2_1/c", "property": "electric field gradients and quadrupole couplings", "method": {"name": "r²SCAN", "program": "dft", "known_error": "In our tests on 74 crystals, none a known magnet or with a U, 83 quadrupole couplings lay typically 10% from the measured ones, but small ones can be far off, and in four salts with nearly degenerate d orbitals Fe's Mössbauer splittings were mostly 1.6 to 3 times too large."}, "notes": ["The gradients are for atoms at rest. Vzz is the tensor's principal value of largest size. A coupling is the size of eQVzz/h, for the isotope's tabulated quadrupole moment Q (Stone, IAEA, INDC(NDS)-0833, 2021). A site's number counts its element's sites in the structure's order.", "Spin–orbit coupling is left out, which can move the gradients at and beside Sn. In our tests it moved some heavy elements' by next to nothing, and Bi's in Bi₂Se₃ by over half.", "The gradients are those of the magnetic state, whose order, uneven filling of the orbitals or slight distortion can give a site a gradient or an asymmetry that the structure's symmetry forbids. Where it makes a site's atoms differ, the largest is given. An NQR line leaves out the hyperfine field of that order, which would split it.", "The remaining notes are on the crystal's structure and ground state.", "r²SCAN can give a metal moments that are too large, or that the real one lacks, and can choose the wrong order."], "caution": "Some of these results are doubtful; see the notes after them.", "structure": {"cell": {"a": 5.854, "b": 5.96, "c": 10.167, "beta": 125.06}, "sites": [["Sr", "4e", 0.2614, 0.0416, 0.7491], ["Y", "2a", 0, 0, 0], ["Sn", "2d", 0.5, 0, 0.5], ["O", "4e", 0.1735, 0.0295, 0.261], ["O", "4e", 0.2647, 0.7025, 0.044], ["O", "4e", 0.3493, 0.2231, 0.0486]], "relaxed_in": "r²SCAN", "starting_structure": "a calculated one from the Alexandria database"}, "values": {"sites": {"Sr": {"Vzz_1e21_V_per_m2": -4.04, "asymmetry": 0.12, "isotope": "87Sr", "quadrupole_coupling_size_MHz": 29.8, "highest_NQR_line_MHz": 4.96}, "Y": {"Vzz_1e21_V_per_m2": 2.24, "asymmetry": 0.83}, "Sn": {"Vzz_1e21_V_per_m2": 1.29, "asymmetry": 0.41}, "O1": {"Vzz_1e21_V_per_m2": -4.03, "asymmetry": 0.39, "Vzz_axis": "at 89° to its shortest bond (to Sn)", "isotope": "17O", "quadrupole_coupling_size_MHz": 2.49, "highest_NQR_line_MHz": 0.728}, "O2": {"Vzz_1e21_V_per_m2": 3.31, "asymmetry": 0.32, "Vzz_axis": "towards a neighbouring Sn", "isotope": "17O", "quadrupole_coupling_size_MHz": 2.05, "highest_NQR_line_MHz": 0.603}, "O3": {"Vzz_1e21_V_per_m2": -3.19, "asymmetry": 0.44, "Vzz_axis": "at 88° to its shortest bond (to Sn)", "isotope": "17O", "quadrupole_coupling_size_MHz": 1.97, "highest_NQR_line_MHz": 0.571}}}, "ground_state": {"method": "r²SCAN", "program": "dft", "energy_above_hull_meV_per_atom": 89, "magnetic_order": "ferromagnetic"}, "notes_on_the_results": {"notes": ["By Löwdin's projections, O1's p orbital along the axis of Vzz holds 1.73 electrons, and the two across it 1.62 each on average; O2's p orbital along the axis of Vzz holds 1.60 electrons, and the two across it 1.70 each on average; O3's p orbital along the axis of Vzz holds 1.72 electrons, and the two across it 1.63 each on average. These counts move charge from anions to cations, so they compare only between sites with like neighbours, and to about 0.03 electron. In our tests an imbalance of under 0.2 electron followed the gradient poorly.", "At Sr, Y and Sn, a coarser mesh of k-points may change the gradient by up to a quarter, or by 0.04 × 10²¹ V/m² where it is small.", "Where the asymmetry is near 1, Vzz's sign and axis say little.", "The remaining notes are on the crystal's structure and ground state.", "The crystal's carriers and moments are those of holes in its anions' p bands. A functional without exact exchange spreads such holes too far, and so can a hybrid on the same symmetric structure. A real crystal would probably trap them, on single anions or in bonds between two, and not be a magnetic metal."]}, "run_times": {"this_property": ["r²SCAN single point with electric field gradients, 2 runs (20 atoms, spin-polarised): 62 s (288 k-points) and 2.5 min (640 k-points) on 16 vCPUs (Intel Xeon).", "r²SCAN single point (20 atoms, 288 k-points, spin-polarised): 1.9 min on 16 vCPUs (Intel Xeon).", "Together these used 86 vCPU-minutes."]}}